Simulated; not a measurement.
{"formula": "SrSi23", "space_group": "Pm-3n", "property": "plasma frequency and Fermi velocity", "method": {"name": "r²SCAN", "program": "The DFT code and BoltzTraP2 26.3.1", "known_error": "In our tests on 28 metals, its plasma frequencies missed the measured ones by 13% in the median and were mostly too high, most of all in the magnets Fe and FeSn, at 1.7 and 2.6 times the measured."}, "notes": ["BoltzTraP2 interpolated the bands from 19 irreducible k-points. The sums over the Fermi surface are at 300 K, without spin–orbit coupling. The plasma frequency is Drude's, unscreened. All electrons are taken to have one mean free path λ, which isn't calculated. Correlations that make electrons heavier are left out."], "structure": {"cell": {"a": 10.208}, "sites": [["Sr", "2a", 0, 0, 0], ["Si", "6c", 0.25, 0, 0.5], ["Si", "16i", 0.1844, 0.1844, 0.1844], ["Si", "24k", 0, 0.3092, 0.1166]], "relaxed_in": "r²SCAN", "starting_structure": "a calculated one from the Alexandria database"}, "values": {"plasma_frequency_eV": 1.65, "rms_fermi_velocity_1e5_m_per_s": 2.93, "resistivity_times_mean_free_path_1e-16_ohm_m2": 57.2}, "ground_state": {"method": "r²SCAN", "program": "dft", "energy_above_hull_meV_per_atom": 108, "magnetic_order": "none"}, "notes_on_the_results": {"notes": ["On their own k-mesh, these sums have 0.27 states per eV and atom at the Fermi level.", "The remaining notes are on the crystal's structure and ground state.", "The ground state's Fermi level lies about 0.3 eV above a gap of about 1.4 eV, with 4 electrons between them for every 48 atoms."]}, "run_times": {"this_property": ["r²SCAN single point with band energies, 3 runs (48 atoms, 54 k-points): from 10 s (bands at 10 k-points) to 80 s (bands at 320 k-points) on 16 vCPUs, summing to 1.7 min.", "BoltzTraP2, band interpolation and Boltzmann transport, 2 runs (48 atoms): 2 s (7 bands, 10 irreducible k-points) and 2 s (8 bands, 19 irreducible k-points) on 4 vCPUs (Intel Xeon).", "Together these used 27 vCPU-minutes."]}}